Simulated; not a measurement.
{"formula": "Rh2PdZn3", "space_group": "P4/mmm", "property": "relaxed structure and formation energy", "method": {"name": "r²SCAN", "program": "dft", "known_error": "On alloys and other crystals with few anions or none in our tests, it missed measured formation enthalpies by 0.05 eV per atom and volumes by 1.5% on average. Its competing phases and elements may have used any of our builds. Put on one zero, their energies agreed within 0.13 meV per atom in nine of ten, but about one magnetic run in fifty ended in another state."}, "notes": ["A learned potential took the relaxation's first steps, and DFT finished it. No distortion of lower symmetry was looked for, except any that an order of spins or orbitals brings, so the crystal may be unstable against one.", "The hull is built from a list of measured and predicted phases of these elements, in the same method. Most of those were relaxed by a learned potential and then loosely by DFT, which in a few left the potential's cell as it was.", "In our tests the cohesive energies of 22 transition metals missed by 0.4 eV per atom on average, and a compound carries its elements' errors in proportion.", "The states at the Fermi level are averaged over about 0.1 eV.", "A label such as Zn1 counts that element's sites, in the structure's order.", "The formation energy is relative to fcc Rh, fcc Pd (ferromagnetic in r²SCAN, unlike the real metal; the moments lower that metal by about 10 meV per Pd atom) and hcp Zn."], "structure": {"cell": {"a": 3.002, "c": 8.974}, "sites": [["Rh", "2g", 0, 0, 0.3339], ["Pd", "1a", 0, 0, 0], ["Zn", "1d", 0.5, 0.5, 0.5], ["Zn", "2h", 0.5, 0.5, 0.1729]], "relaxed_in": "r²SCAN", "before_relaxation": {"source": "a calculated one from the Alexandria database", "space_group": "P4/mmm", "cell": {"a": 3.041, "c": 9.07}, "sites": [["Rh", "2g", 0, 0, 0.3342], ["Pd", "1a", 0, 0, 0], ["Zn", "1d", 0.5, 0.5, 0.5], ["Zn", "2h", 0.5, 0.5, 0.1733]]}}, "values": {"formation_energy_eV_per_atom": -0.517, "energy_above_hull_meV_per_atom": 4, "cohesive_energy_eV_per_atom": 3.75, "band_gap_eV": 0.0, "states_at_fermi_level_per_eV_per_atom": 0.35, "unenhanced_sommerfeld_coefficient_mJ_per_K2_per_mol_of_atoms": 0.83, "density_g_per_cm3": 10.44, "volume_Å3_per_atom": 13.48, "magnetic_order": "none", "dimensions_of_bonding": 3, "is_polar": false, "nearest_neighbours_Å": {"Rh–Zn": 2.57, "Pd–Zn": 2.63}, "neighbours": {"Rh": "8 Zn (4 at 2.57 and 4 at 2.59 Å), 5 Rh (1 at 2.98 and 4 at 3.00 Å) and 1 Pd at 3.00 Å", "Pd": "8 Zn at 2.63 Å, 2 Rh at 3.00 Å and 4 Pd at 3.00 Å", "Zn1": "8 Rh at 2.59 Å and 6 Zn (2 at 2.94 and 4 at 3.00 Å)", "Zn2": "4 Rh at 2.57 Å, 4 Pd at 2.63 Å and 5 Zn (1 at 2.94 and 4 at 3.00 Å)"}, "lowest_mixture_of_other_formulas": [{"formula": "Rh3PdZn4", "space_group": "I4/mmm", "share_of_atoms": 0.667, "formation_energy_eV_per_atom": -0.501, "structure_is_by_analogy": true}, {"formula": "RhPdZn2", "space_group": "P4/mmm", "share_of_atoms": 0.333, "formation_energy_eV_per_atom": -0.563, "structure_is_from": "OQMD"}], "energy_above_that_mixture_meV_per_atom": 4}, "notes_on_the_results": {"notes": ["Another structure of this formula, one from Alexandria in space group Cmmm, lies 3 meV per atom below the crystal, which counts as a tie, and has nearly the same volume.", "The relaxed crystal is itself among the listed phases, one from Alexandria.", "No lower state came from starting with parallel or opposed spins."]}, "run_times": {"relaxation_and_ground_state": ["The learned potential PET-MAD, first guess at the structure, which DFT may not use (6 atoms): 16 s on 4 vCPUs (AMD EPYC).", "r²SCAN single point, 13 runs: from 6 s (6 atoms, 432 k-points, light settings) to 24 s (12 atoms, 216 k-points, spin-polarised, light settings) on 4 vCPUs (AMD EPYC), summing to 2.6 min.", "r²SCAN relaxation (6 atoms, 432 k-points, 4 steps): 8 s on 4 vCPUs (AMD EPYC).", "r²SCAN single point with band energies (6 atoms, 486 k-points, bands at 247 k-points): 12 s on 4 vCPUs (AMD EPYC).", "Together these used 13 vCPU-minutes."]}}